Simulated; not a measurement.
{"material": "amorphous C₉₀Si₁₀ at 3.140 g/cm³", "nominal_atomic_percent": {"C": 90.0, "Si": 10.0}, "how_its_cells_were_made": "Learned potentials (NEPs) cooled 6 melts of about 100 atoms (starting temperature 5300 K) at 12 to 47 K/ps, at the stated density. Of several coolings of each, the amorphous one of lowest energy was annealed by the learned potential PET-MAD. The amorphous ones were 2 from NEP89. VASP, in r²SCAN+rVV10 without spin, then relaxed each glass's atoms at 0 K. Springs hindered gas molecules from forming while it was hot. The density is an input. So fast a quench leaves far more dangling bonds than a real film has, and the composition may really crystallise or unmix.", "cell": "Number 1 of 2. One cell's values scatter about the glass's.", "atoms_in_the_cell": {"C": 90, "Si": 10}, "structure": {"method": "A learned potential's quench, last relaxed in r²SCAN+rVV10 by our DFT code.", "cubic_cell_side_angstrom": 8.964, "positions_angstrom": {"C": [[2.27, 6.49, 0.72], [8.49, 5.2, 5.07], [6.57, 5.51, 0.86], [5.88, 1.6, 1.91], [0.91, 4.38, 1.29], [3.67, 5.53, 2.49], [6.38, 0.93, 3.24], [0.57, 3.13, 3.83], [6.18, 8.42, 3.32], [6.35, 2.07, 7.83], [1.72, 0.11, 8.43], [6.9, 7.62, 2.26], [3.37, 6.88, 1.67], [6.09, 7.05, 0.9], [0.2, 6.64, 2.19], [6.92, 5.74, 7.44], [1.55, 1.63, 5.77], [7.02, 2.12, 1.13], [1.28, 0.41, 0.73], [7.47, 4.94, 3.94], [4.99, 2.7, 2.56], [2.75, 6.36, 8.44], [0.15, 1.74, 6.28], [8.95, 6.2, 8.79], [7.81, 1.25, 3.44], [4.74, 3.48, 6.44], [2.45, 4.86, 3.29], [0.12, 3.94, 7.55], [2.93, 3.06, 0.95], [6.05, 2.6, 6.44], [2.24, 2.63, 2.22], [7.02, 3.54, 4.22], [4.11, 6.83, 8.22], [7.78, 1.0, 0.4], [4.58, 7.38, 0.7], [8.75, 8.83, 0.84], [4.11, 7.97, 7.16], [3.89, 1.43, 7.53], [5.67, 4.34, 0.32], [7.19, 3.5, 5.83], [2.3, 0.39, 6.08], [5.53, 8.66, 7.29], [8.63, 0.76, 7.11], [5.8, 1.34, 5.57], [7.63, 5.38, 8.76], [1.91, 1.05, 1.99], [4.71, 5.92, 3.45], [0.49, 8.53, 7.64], [8.11, 2.7, 3.4], [5.19, 1.02, 8.07], [4.5, 3.88, 4.88], [1.54, 1.86, 4.23], [2.11, 8.24, 3.78], [1.43, 3.33, 7.89], [8.42, 8.09, 2.12], [3.59, 6.02, 5.59], [3.39, 0.58, 2.22], [4.62, 5.34, 4.82], [6.65, 3.11, 8.92], [8.76, 0.19, 3.33], [6.47, 7.96, 4.92], [1.96, 5.88, 7.34], [3.25, 8.12, 2.75], [2.57, 5.32, 6.16], [2.22, 2.89, 6.61], [3.74, 7.51, 5.68], [3.64, 2.61, 6.93], [1.85, 3.56, 0.19], [0.53, 5.54, 7.55], [2.82, 2.44, 3.66], [5.96, 0.05, 5.92], [4.04, 1.67, 3.28], [8.02, 3.92, 8.72], [7.96, 2.93, 1.93], [5.56, 3.1, 3.94], [0.51, 3.96, 5.15], [8.62, 3.73, 1.08], [7.6, 1.2, 8.03], [8.65, 3.18, 6.21], [7.29, 5.08, 6.14], [0.15, 6.54, 4.95], [2.6, 8.36, 5.22], [0.9, 5.97, 1.02], [3.01, 3.78, 4.37], [1.26, 0.57, 3.36], [2.08, 4.03, 5.6], [2.94, 0.26, 7.45], [1.42, 3.85, 2.63], [8.6, 7.79, 8.64], [5.45, 1.63, 4.21]], "Si": [[6.3, 6.0, 4.92], [6.8, 7.53, 8.14], [4.34, 3.99, 1.46], [1.35, 6.5, 3.62], [7.48, 5.84, 2.43], [4.73, 0.44, 0.9], [5.12, 5.11, 7.66], [4.62, 7.69, 3.85], [8.29, 8.16, 4.91], [0.84, 7.09, 6.54]]}}, "density": {"method": "It's an input.", "g_per_cm3": 3.14}, "pressure": {"method": "The static pressure at that density, in r²SCAN+rVV10 by our DFT code.", "known_error": "It was within 1.5 GPa of VASP's in 19 films. It depends on the quench, and isn't a prediction of a deposited film's stress.", "gpa": 3.9}, "thermal_conductivity": {"method": "Calculated by the harmonic theory of Allen and Feldman, in r²SCAN+rVV10 without spin, by our plane-wave PAW DFT code. That relaxed the cell's atoms again at its volume, to 0.003 eV/Å, and found its force constants by perturbation theory, at 500 eV and the k-point (¼, ¼, ¼). They were interpolated to 4×4×4 wavevectors. The long-ranged forces of the Born charges are left out in this cell, where the filled and empty levels at that k-point, which may be a defect's, lie within 0.5 eV, and the levels there are smeared by 0.05 eV. A mode's diffusivity sums its couplings to the others by the heat flux, and we gave that sum's delta function a Gaussian's standard deviation of 2.8 meV, which is four spacings of the lower half of the modes. The modes have Bose–Einstein statistics, and the structure is frozen at every temperature. Anharmonicity, the long free paths of sound waves, any electrons' heat and a film's interfaces are left out.", "known_error": "It failed its check, and can read far too low. For 17 films of silicon nitride, silicon and carbon at room temperature, it gave a median 0.7 of the measured value, and 0.4 to 1.0 for eight in ten. It told them apart no better than one constant does. Hydrogenated silicon came out at a third of the measured value, and a bulk diamond-like carbon at under a tenth. Three carbon films read 0.8 to 1.5 at room temperature, and 0.4 to 0.9 at 100 K.", "cautions": ["Some of these results are doubtful; see the notes after them."], "at_300_k_w_per_m_k": 1.75, "along_x_y_and_z_at_300_k_w_per_m_k": [1.76, 1.68, 1.82], "by_temperature_w_per_m_k": {"100 K": 0.427, "150 K": 0.794, "200 K": 1.16, "250 K": 1.48, "300 K": 1.75, "400 K": 2.16, "500 K": 2.42, "600 K": 2.59}, "notes_on_the_results": {"cautions": ["In this cell, halving or doubling the Gaussian changes the value at 300 K by 13%.", "In this cell, halving or doubling the Gaussian changes the value at 100 K by 39%."]}}, "notes_on_the_results": {"remarks": ["4 of the 6 melts ended with crystallites or stacked layers, and are left out."]}, "run_times": ["r²SCAN+rVV10 relaxation, perturbation theory and Allen–Feldman sums in our DFT code (100 atoms): 309 s on 16 vCPUs (AMD EPYC)."]}